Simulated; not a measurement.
{"formula": "BaYCuTe3", "space_group": "Cmcm", "property": "point defect", "of": {"defect": "Cu vacancy"}, "method": {"name": "r²SCAN+rVV10 supercell at one k-point, searched from several starting structures in PBEsol, corrected for its size, and set against HSE06's band edges", "program": "VASP 6.6.1, with our DFT code for the band edges and the permittivity, and pydefect 0.10.1 for the correction"}, "notes": ["Charges from +1 to −1 were calculated, in a supercell of 48 atoms whose images lie 9.9 Å apart. There, at one mean-value k-point, away from Γ, VASP relaxed seven defect structures with PBEsol, and then, with r²SCAN+rVV10, the best at each charge that the defect held. A relaxation stops, often at its first step in the second functional, once it is predicted to gain under 4 meV more in the first or 8 meV in the second, and that gain is counted. One that runs out of steps may have up to 50 meV left. The size correction (after Kumagai and Oba) uses a static permittivity of 13.5 to 17.6 by axis.", "The remaining notes are on the crystal's structure and ground state.", "r²SCAN+rVV10 puts Cu's and Ag's filled d levels too high, so such a compound's gap is typically 0.6 to 1.1 eV too narrow, and can close.", "With spin–orbit coupling a gap in r²SCAN+rVV10 is usually too narrow, so it needn't be nearer the real one than the gap without."], "values": {"host_band_gap_eV": 1.16, "stable_charges": [0, -1], "transition_levels": [{"charges": "0/-1", "above_valence_band_eV": 0.02, "below_conduction_band_eV": 1.14, "kind": "shallow acceptor"}], "formation_energy_with_fermi_level_at_valence_band_top_eV": {"+1": 1.19, "0": 0.56, "-1": 0.58}, "formation_energy_with_fermi_level_in_mid_gap_eV": 0.0, "growth_for_these_energies": {"favours_the_defect": "most", "chemical_potentials_from_elements_at_0_K_eV": {"Cu": -0.27}, "in_equilibrium_with": ["solid BaY₂Te₄ from the Materials Project", "solid BaTe₂ from the Materials Project"]}, "opposite_growth": {"chemical_potentials_from_elements_at_0_K_eV": {"Cu": 0.0}, "in_equilibrium_with": ["elemental Cu"], "adds_to_formation_energy_eV": 0.27}}, "structure": {"cell": {"a": 4.41, "b": 14.79, "c": 11.355}, "sites": [["Ba", "4c", 0, 0.2507, 0.25], ["Y", "4a", 0, 0, 0], ["Cu", "4c", 0, 0.5334, 0.25], ["Te", "4c", 0, 0.9306, 0.25], ["Te", "8f", 0, 0.3625, 0.5613]], "relaxed_in": "r²SCAN+rVV10", "starting_structure": "a measured one from the Crystallography Open Database"}, "ground_state": {"method": "r²SCAN+rVV10", "program": "our DFT code", "energy_above_hull_meV_per_atom": 0, "magnetic_order": "none"}, "notes_on_the_results": {"notes": ["Aligned by the mean electrostatic potential, HSE06's valence-band top lies 0.36 eV below r²SCAN+rVV10's, and its conduction-band bottom 0.06 eV above r²SCAN+rVV10's, whose gap is 0.74 eV with the supercell's settings. These values leave out spin–orbit coupling, which narrows the ground state's gap by 0.19 eV. Unless it is said below, a deep level stays put while those edges move, so its depth changes by that edge's shift.", "The level (0/−1) is shallow: no deeper state of its hole was found by a search that began in PBEsol, and a hydrogen-like model with a calculated band mass of 0.41 free-electron masses binds it by roughly 0.023 eV. No positive state was found to be stable in the gap (though the crossing (+1/−1) lies only 0.31 eV inside the valence band).", "At a charge of −1, its 4 nearest Te (at first 2.64 to 2.68 Å away) move about 0.1 Å outwards.", "At a charge of +1 it or the atoms near it can rearrange, but the best such structure that was found misses being stable by 0.64 eV where it comes nearest: its 4 nearest Te (at first 2.64 to 2.68 Å away) move by up to 0.2 Å outwards and 0.7 Å inwards, and two Te have formed a bond of 2.97 Å.", "With the Fermi level less than 0.59 eV below the conduction-band bottom its energy is below zero, so it would form until it had pushed the Fermi level back."], "on_the_method": {"known_error": "This sort of defect wasn't checked systematically, but donors' levels deeper than 0.1 eV were 0.4 eV from measured ones on average, and anion vacancies' 0.6 eV; formation energies were 0.5 eV off for Schottky and Frenkel pairs, nearly all in halides, and a like calculation of neutral oxygen vacancies was 0.8 eV off."}}, "run_times": {"this_property": ["Our DFT code, r²SCAN single point, 2 runs (12 atoms): 10 s (24 k-points) and 18 s (120 k-points) on 4 vCPUs (AMD EPYC).", "Our DFT code, r²SCAN single point with band energies (12 atoms, 80 k-points, bands at 82 k-points): 15 s on 16 vCPUs (AMD EPYC).", "Our DFT code, r²SCAN single point with band energies (12 atoms, 80 k-points, bands at 17 k-points): 11 s on 4 vCPUs (AMD EPYC).", "Our DFT code, HSE06 single point with band energies (12 atoms, 48 k-points, bands at 1 k-point): 3.0 min on 16 vCPUs (AMD EPYC).", "Our DFT code, HSE06 single point (12 atoms, 48 k-points): 2.6 min on 16 vCPUs (AMD EPYC).", "Our DFT code, r²SCAN single point with band energies (12 atoms, 81 k-points, bands at 4 k-points): 20 s on 4 vCPUs (AMD EPYC).", "Our DFT code, r²SCAN DFPT Γ-point phonons, permittivity and Born charges with their ground state (12 atoms, 80 k-points, 605-point k-mesh for the density and further k-points of its own for the field's response): 2.7 min on 16 vCPUs (AMD EPYC).", "pydefect, finite-size charge corrections, 6 runs: 2 to 4 s each on 4 vCPUs (AMD EPYC), summing to 20 s.", "Its runs, timed or not, include those on the perfect crystal, and any on an element, but not those behind its hull of competing phases."]}}